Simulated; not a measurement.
{"formula": "C14H13PS", "space_group": "P2_1", "property": "band gap", "method": {"name": "HSE06, without phonons or spin–orbit coupling, but for the values that name the coupling", "program": "dft", "known_error": "In our tests on crystals of molecules or rare-gas atoms, HSE06's gap was 2 to 4.6 eV narrower than our G₀W₀'s and 3.8 narrower than one measured band gap, though 0.3 above one edge of absorption."}, "notes": ["Coordinates of k are in the reciprocal axes of the conventional cell."], "values": {"band_gap_eV": 4.21, "gap_type": "direct", "valence_top_at": "Γ", "conduction_bottom_at": "Γ", "least_direct_gap_eV": 4.21, "band_gap_with_spin_orbit_eV": 4.2}, "structure": {"cell": {"a": 8.244, "b": 9.033, "c": 8.739, "beta": 115.53}, "sites": [["C", "2a", 0.0195, 0, 0.2711], ["C", "2a", 0.0309, 0.0043, 0.9361], ["C", "2a", 0.0394, 0.0934, 0.4049], ["C", "2a", 0.0771, 0.5811, 0.5185], ["C", "2a", 0.1162, 0.3929, 0.7845], ["C", "2a", 0.1534, 0.9187, 0.8754], ["C", "2a", 0.2125, 0.4751, 0.5744], ["C", "2a", 0.2317, 0.3809, 0.7074], ["C", "2a", 0.2598, 0.8103, 0.0136], ["C", "2a", 0.2734, 0.8457, 0.1748], ["C", "2a", 0.3386, 0.6806, -0.0077], ["C", "2a", 0.3629, 0.7536, 0.3137], ["C", "2a", 0.4228, 0.5856, 0.1295], ["C", "2a", 0.4359, 0.6218, 0.2895], ["H", "2a", -0.0116, 0.1125, 0.8775], ["H", "2a", 0.0621, 0.6555, 0.4159], ["H", "2a", 0.0891, 0.4386, 0.0881], ["H", "2a", 0.0746, 0.8618, 0.7559], ["H", "2a", 0.1369, 0.3217, 0.8915], ["H", "2a", 0.1445, 0.1765, 0.4464], ["H", "2a", 0.2436, 0.9953, 0.8524], ["H", "2a", 0.3038, 0.4656, 0.5153], ["H", "2a", 0.3381, 0.2992, 0.7524], ["H", "2a", 0.3315, 0.6521, 0.869], ["H", "2a", 0.3745, 0.7819, 0.4387], ["H", "2a", 0.4758, 0.4808, 0.1106], ["H", "2a", 0.5038, 0.5481, 0.3962], ["P", "2a", 0.1638, 0.0205, 0.1647], ["S", "2a", 0.3233, 0.1934, 0.2386]], "relaxed_in": "r²SCAN+rVV10", "starting_structure": "a measured one from the Crystallography Open Database"}, "ground_state": {"method": "r²SCAN+rVV10", "program": "dft", "energy_above_hull_meV_per_atom": 120, "band_gap_eV": 3.41, "magnetic_order": "none"}, "notes_on_the_results": {"notes": ["The valence bands are as high at a point near k = (0, 0.17, 0), to within 0.01 eV.", "The gap with spin–orbit coupling is HSE06's, less the 0.01 eV that the coupling takes from the gap in r²SCAN on this structure."]}, "run_times": {"this_property": ["HSE06 single point with band energies (58 atoms, 8 k-points, bands at 5 k-points): 35 s on 16 vCPUs (AMD EPYC).", "r²SCAN single point, 2 runs (58 atoms): 10 s (16 k-points) and 39 s (72 k-points) on 16 vCPUs.", "r²SCAN single point with band energies, 2 runs (58 atoms, 16 k-points): 15 s (bands at 20 k-points) and 34 s (bands at 69 k-points) on 16 vCPUs (AMD EPYC).", "r²SCAN+SOC single point with band energies (58 atoms, 16 k-points, with a search for the band edges over many further k-points): 1.9 min on 16 vCPUs (AMD EPYC).", "Together these used 66 vCPU-minutes.", "Of these, the runs added for a study of the band edges with spin–orbit coupling (methods run: r²SCAN, r²SCAN+SOC) used 57 vCPU-minutes.", "A calculation may also rest on runs that weren't added for it."]}}